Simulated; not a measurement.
{"formula": "CuAlS2", "space_group": "I-42d", "property": "relaxed structure and ground state", "method": {"name": "HSEsol", "program": "dft", "in_general": "The crystal is relaxed with density functional theory in a plane-wave PAW code, using HSEsol, a hybrid of PBEsol with a quarter of exact exchange at short range, with spin. DFT starts from a learned potential's guess (PET-MAD or PET-OMat) where that lies near the starting structure, and from the starting structure too where the guess goes far. A few collinear magnetic orders are tried wherever a moment survives, and the relaxation keeps the starting symmetry unless such an order lowers it. All this is at 0 K, for perfectly ordered crystals, without zero-point energy, spin–orbit coupling, a Hubbard U or long-range dispersion forces. Here r²SCAN relaxes each crystal first and searches its magnetic orders. HSEsol then relaxes it again on a coarser k-mesh, and its energy is corrected to the usual mesh by the change that r²SCAN shows between the two. In HSE06, where we tested it, that leaves an error of about 2 meV per atom in an insulator, and up to 20 in a metal. Where both functionals give a crystal no moments and a gap of over 0.15 eV, and r²SCAN shows that the coarser mesh displaces its structure, that is corrected in the same way.", "caveats": ["HSEsol keeps HSE06's screening length, which HSE06's authors chose partly by its agreement with 13 solids' measured band gaps, and this crystal may have been among them."]}, "structure": {"cell": {"a": 5.28, "c": 10.417}, "sites": [["Cu", "4a", 0, 0, 0], ["Al", "4b", 0, 0, 0.5], ["S", "8d", 0.2578, 0.25, 0.125]], "relaxed_in": "HSEsol", "starting_structure": "a measured one from the Crystallography Open Database", "before_relaxation": {"space_group": "I-42d", "cell": {"a": 5.334, "c": 10.444}, "sites": [["Cu", "4a", 0, 0, 0], ["Al", "4b", 0, 0, 0.5], ["S", "8d", 0.268, 0.25, 0.125]]}}, "values": {"volume_Å3_per_atom": 18.15, "density_g_per_cm3": 3.54, "formation_energy_eV_per_atom": -1.002, "band_gap_eV": 3.07, "least_direct_gap_eV": 3.07, "magnetic_order": "none"}, "measured": ["Measured at an unlisted temperature: a = 5.334 Å and c = 10.444 Å (Brandt et al., Solid State Communications, 1973; COD 9009930). The relaxed volume is 2.3% smaller. In the measured cell, the relaxed fractional coordinates put every atom within 0.06 Å of its measured place."], "notes_on_the_results": {"notes": ["Relaxed CuAlS₂: space group I-42d, 8 atoms in the primitive cell, 18.15 Å³ per atom, 3.54 g/cm³", "Neighbours: Cu has 4 S at 2.30 Å [CuS₄ tetrahedron]. Al has 4 S at 2.25 Å [AlS₄ tetrahedron]. S has 2 Al at 2.25 Å and 2 Cu at 2.30 Å. The shortest Cu–Cu distance is 3.71 Å, Cu–Al 3.71 Å and Al–Al 3.71 Å.", "Formation energy: −1.002 eV per atom, from fcc Cu (space group Fm-3m), fcc Al (space group Fm-3m) and orthorhombic S₈ (space group Fddd).", "Magnetism: no moments.", "r²SCAN had relaxed the crystal to 18.36 Å³ per atom.", "Band gap (HSEsol): 3.07 eV, direct, at Γ. On this structure r²SCAN's gap is 2.27 eV, and direct."]}, "run_times": {"this_calculation": ["r²SCAN single point, 4 runs (8 atoms): from 2 s (32 k-points) to 14 s (75 k-points, spin-polarised) on 4 vCPUs, summing to 27 s.", "r²SCAN relaxation (8 atoms, 75 k-points, 4 steps): 14 s on 4 vCPUs (Intel Xeon).", "HSEsol relaxation (8 atoms, 32 k-points, 4 steps): 44 s on 16 vCPUs (AMD EPYC).", "r²SCAN single point with band energies, 2 runs (8 atoms, 75 k-points): 7 s (bands at 11 k-points) and 9 s (bands at 61 k-points) on 4 vCPUs.", "HSEsol single point with band energies (8 atoms, 75 k-points, bands at 2 k-points): 27 s on 16 vCPUs (AMD EPYC).", "Together these used 23 vCPU-minutes."]}}